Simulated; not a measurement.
{"formula": "Sc2Ru2In", "space_group": "Immm", "property": "optical response and colour of a metal", "method": {"name": "r²SCAN", "program": "dft", "known_error": "In our tests on 21 metals, its reflectance near 633 nm missed the measured one by 4 percentage points in the median, but by 19 to 28 in copper, TiN and AuAl₂, and in an earlier test by 38 in VN."}, "notes": ["The spectrum is that of independent particles, without local fields or spin–orbit coupling. The free electrons' damping isn't calculated, but taken as 0.1 eV. The transitions between bands are smeared by 0.1 eV, and their lifetimes, which would smooth peaks and dips, are left out.", "A reflectance is a flat surface's at normal incidence, and the colour is that of its mirror reflection in daylight. They and ε are means over polarisations. The film is free-standing and has that mean ε, and the sunlight is AM1.5G. The sphere is far smaller than the wavelength, and a value for a range is a mean over photon energy.", "The lowest plasmon is taken as the first energy at which ε₁ rises through zero with an ε₂ under 2, or under 5 if that zero is sharp. The strongest peak of energy loss can lie far higher. Over 8 eV ε₁ often grazes zero, so the plasmon can be many eV wide, and another zero could have counted. Its energy hasn't been tested against measurement."], "structure": {"cell": {"a": 4.437, "b": 5.591, "c": 7.565}, "sites": [["Sc", "4i", 0, 0, 0.291], ["Ru", "4g", 0, 0.286, 0], ["In", "2b", 0, 0.5, 0.5]], "relaxed_in": "r²SCAN", "starting_structure": "a calculated one from the Alexandria database"}, "values": {"unscreened_plasma_energy_of_free_electrons_eV": 3.91, "least_unscreened_plasma_energy_over_polarisations_eV": 3.5, "polarisation_of_plasmon_and_onset": "along b", "lowest_plasmon_eV": 14.11, "interband_onset_eV": null, "reflectance_percent": {"450 nm": 54, "550 nm": 53, "633 nm": 58, "650 nm": 58}, "permittivity_at_633_nm": {"ε1": -1.3, "ε2": 22}, "interband_ε2": {"0.5 eV": 40, "0.75 eV": 30, "1 eV": 29, "1.25 eV": 33, "1.5 eV": 28, "2 eV": 21, "3 eV": 15, "5 eV": 7.8}, "plasmonic_quality_−ε1/ε2_at_633_nm": 0.06, "colour_CIELAB": {"L*": 78, "a*": 1, "b*": 0, "C*": 2}, "sunlight_absorbed_by_an_opaque_piece_percent": 42, "daylight_through_a_10_nm_film_percent": 21, "width_of_hyperbolic_range_eV": 0.0, "absorption_of_a_small_sphere_in_water_um2_per_um3": {"400 to 700 nm": 14, "700 to 1350 nm": 4.3}, "mean_interband_ε2_from_800_to_2500_nm": 31}, "ground_state": {"method": "r²SCAN", "program": "dft", "energy_above_hull_meV_per_atom": 100, "magnetic_order": "none"}, "notes_on_the_results": {"notes": ["The free electrons' plasma energy is 3.91 eV (4.1 along a, 4.1 along b and 3.5 along c). The plasmon is given for light polarised along b, where the crystal conducts best. That polarisation's ε₁ first rises through zero at 1.02 eV, but with an ε₂ of 28 that is too damped to count as a plasmon. The lowest zero that is sharp, or has little loss, is the plasmon at 14.11 eV.", "For light polarised along b, the ε₂ of the transitions between bands is already over 1 at 0.3 eV, the lowest energy that is looked at, so no onset is given. A clear window, in which it stays under 1 just above the plasmon, is looked for only where the plasmon lies under 5 eV.", "At 633 nm, by axis, ε is −6.9 + 20i along a, −1.4 + 22i along b and 4.3 + 26i along c. Depending on the polarisation, it reflects 61% along a, 56% along b and 56% along c, a contrast of 6 points by the unrounded values.", "The absorption of a small sphere of it in water has no strong, clear peak between 0.5 and 5 eV, but rises to 65 μm² per μm³ by 5 eV. The sphere's plasmon needs ε₁ near −3.5 and a small ε₂.", "From 1.24 eV to 2.53 eV, ε₁ is negative for one polarisation and positive for another, and that is the widest of several such stretches. But to count as hyperbolic it has to be larger in size than ε₂ in both, and no such range is 0.05 eV wide. Within that stretch it comes nearest at 1.80 eV, where ε is −7.2 + 26i along a, −0.94 + 27i along b and 7.9 + 28i along c."]}, "run_times": {"this_property": ["r²SCAN single point with independent-particle optics (5 atoms, 600 k-points, 83 bands, k·p interpolation between the k-points): 68 s on 4 vCPUs (Intel Xeon)."]}}